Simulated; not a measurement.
{"property": "formation energy and charge levels of a defect in a 2D semiconductor or insulator", "host": "monolayer WSe₂ (2H) under 2% biaxial compression", "formula": "WSe2", "defect": "an interstitial of Ti inside the layer", "symbol": "Ti_i", "series": ["Interstitials in monolayer WSe₂ under 2% biaxial compression, with what is put in changing", "Ti_i in monolayer WSe₂, with the biaxial strain changing"], "method": "Plane-wave PAW DFT in our DFT code, on a free-standing monolayer that repeats only in its plane, with no symmetry and no vibrations. r²SCAN+rVV10 made 92 rough relaxations in a cell of 48 sites at one k-point, from different sites, remade bonds, random moves and net spins, and from the lowest neutral shapes among 120 relaxations in a learned potential. The search had no starts from the learned potential PET-MAD. In 3,051 other cases its starts gave a neutral form over 0.1 eV (4% of a typical gap) below the other first starts' in 1.0%, and such a form of another defect in 2.4%. That test covered only neutral states. r²SCAN+rVV10 relaxed the lowest few at each charge in the main cell of 108 sites at Γ, and HSE06, which has no dispersion here, relaxed the lowest few of those, and each charge's shape at the next. r²SCAN+rVV10 also tried HSE06's lowest. rev-vdW-DF2 relaxed only r²SCAN+rVV10's lowest, or failing that HSE06's. Each of these three functionals has its own lattice, which is strained and held. Forces were brought under 0.025 eV/Å. The charges from −2 to +2 were tried. The screened hybrid is a single point on HSE06's structure. It is r²SCAN with a share of exact exchange that follows the sheet's calculated screening, from 7% at short range to 100% at long range. Spin–orbit coupling is only in the values that name it, which are single points with any moment along the normal. Each listed charge's lowest state in the main cell was tested by our DFT code's search for lower electronic states. A charged cell is corrected to a lone defect by our own form of the dielectric-slab correction (after Komsa and others, Phys. Rev. X 4, 031044), with r²SCAN+rVV10's static polarisabilities and the far atoms' potentials.", "lab_check_and_known_error": "This kind missed its lab check for levels, sites and ionisation energies, and passed it for the type of doping. The levels were measured by tunnelling in Mo and W dichalcogenides on substrates, while these sheets are free, and are themselves uncertain by 0.1 to 0.35 eV. With spin–orbit shifts added, HSE06's one-electron levels missed 21 measured depths by 0.30 eV on average (14% of the gap, against a mark of 10%), mostly by being shallower, and ordered 87% of clearly different pairs rightly. Its charge transition levels missed 12 by 0.29 eV (15%), the screened hybrid's by 0.27 (14%), and both ordered only 55% rightly. HSE06 had the measured type of doping in 24 of 26 cases, and the site, shape or spin in 10 of 14, some of them measured on thicker crystals, and two hosts' ionisation energies missed by 3% on average. Before doubtful measurements were set aside those were 25 of 29, 10 of 15 and, for three hosts, 6%. No formation energy was checked against a measurement. In r²SCAN+rVV10, and mostly in Mo and W dichalcogenides, a cell about twice as large moved formation energies and levels by 0.02 eV on average (under 1% of the mean energy or gap), though a shallow carrier's can move by 0.2. In that functional VASP repeated 49 formation energies to 0.02 eV on average (0.7% of their mean size), and 99 levels to under 0.01 eV (0.3% of the gap). In 59 cases from across this kind, a search with three times the starts found an HSE06 state that was over 0.1 eV lower (4% of a typical gap) at 10 of 195 charges, by up to 0.85 eV, though at none in a Mo or W dichalcogenide.", "definitions": "A defect counts as named while its guests stay near their sites and no other atom leaves its own by most of a bond. Other defects of the same atoms, such as swaps, weren't searched in full. Charge transition levels are thermodynamic, between the lowest shapes and spins found at each charge, and include the weakly screened energy of charging a sheet in vacuum. Of the band gaps, only the screened hybrid's and G₀W₀'s have that energy too, so a level just beyond another method's edge (a negative depth) can be inside a free sheet's gap. The screened hybrid's depths can be a few tenths of an eV too large, as its gap is mostly wider than G₀W₀'s and lacks spin–orbit coupling. A substrate or a dielectric would narrow the gap, and make donors and acceptors shallower. A carrier spreads over the cell if its mean weight on the outer half of the atoms is over 60% of that on all. A charge that is only such a carrier isn't counted, and a method that doesn't hold a charge has no value for its levels. A defect that is positive at mid-gap acts as a donor, and one that is negative as an acceptor, while a neutral one may still be a deep trap. There two charges are given where a level lies within 0.1 eV, and a neutral defect's spread carrier counts as given up. The screening length is 2π times the in-plane polarisability. One-electron levels are Kohn–Sham eigenvalues above that method's valence band, aligned by the far atoms with no charge correction. They're among the ten bands on either side of the last filled one, less those that spread over the cell. Without spin or spin–orbit coupling each holds two electrons. HSE06's solid reservoirs have r²SCAN+rVV10's cells, which are scaled to its own minimum unless they hold layers, chains or molecules. In a limit that is rich in one of the host's elements, the monolayer sets the other's, and no further compound is considered. A method in which the monolayer is unstable against its elements has no such limits. Heights count from the bent sheet, and nearest atoms are in Å from the defect's middle, with z along the normal. Moments are Hirshfeld's. A small v is a vacancy.", "notes": ["In HSE06 and r²SCAN+rVV10 neutral Ti_i is metastable, since the same atoms are lower as another defect, which is described at the end. No barrier between them was calculated, and no other neutral value is of that form.", "Ti_i(-1) is counted, in r²SCAN+rVV10 and the runs that start from it, with another shape. There: One Ti lies in the sheet's middle plane, in a hollow, with 6 W at 2.36 (×3) and 3.79 (×3) Å and 6 Se at 2.51 Å. Of the host's atoms, these have drawn together: W–W from 3.23 to 2.85 Å (×2), W–W from 3.23 to 2.86 Å and W–W from 3.23 to 2.87 Å (×3).", "In HSE06 the level to the charge +2 lies well inside the valence band, and isn't listed.", "This interstitial is highly metastable, and pushes one of the host's atoms off its site at only some charges. Each form is the lowest that stayed inside the sheet, so its levels and its stable and mid-gap charges may join different centres, and depend on which forms count.", "In HSE06 the charge +1 is stable over less than 0.15 eV, which is within the method's error."], "host_values": {"lattice_constants_Å": {"HSE06": [3.221], "r²SCAN+rVV10": [3.233], "rev-vdW-DF2": [3.238]}, "bonds_in_HSE06_Å": {"W–Se": [2.51]}, "band_gap_eV": {"HSE06": 2.15, "screened hybrid": 2.67, "r²SCAN+rVV10": 1.77, "rev-vdW-DF2": 1.55, "r²SCAN+rVV10 with spin–orbit coupling": 1.42}, "valence_band_from_the_vacuum_eV": {"HSE06": -5.4, "screened hybrid": -5.7, "r²SCAN+rVV10": -5.26, "rev-vdW-DF2": -5.24, "r²SCAN+rVV10 with spin–orbit coupling": -5.03}, "static_screening_length_in_r²SCAN+rVV10_Å": 43.5, "formation_energy_eV_per_formula_unit": {"HSE06": -1.9, "r²SCAN+rVV10": -1.58, "rev-vdW-DF2": -1.44}}, "formation_energy_when_neutral_eV": {"caution": "Some of these results are doubtful; see the notes after them.", "from hcp Ti": {"HSE06": 4.36, "r²SCAN+rVV10": 4.29, "rev-vdW-DF2": 4.21}, "notes_on_the_results": {"caution": ["At the charge 0 the same atoms were 2.4 eV lower as another defect, in HSE06, which isn't counted."]}}, "energy_released_as_the_free_neutral_atom_joins_the_sheet_eV": {"HSE06": -0.27, "r²SCAN+rVV10": 0.59, "rev-vdW-DF2": 1.2}, "charge_with_the_Fermi_level_at_mid_gap": {"HSE06": "0", "screened hybrid": "0", "r²SCAN+rVV10": "0", "rev-vdW-DF2": "0"}, "charges_stable_within_the_gap": {"HSE06": [1, 0], "screened hybrid": [1, 0, -1]}, "charge_transition_levels": [{"transition": "(+1/0)", "caution": "Some of these results are doubtful; see the notes after them.", "from_the_vacuum_eV": {"HSE06": -5.33, "screened hybrid": -5.28, "r²SCAN+rVV10": -5.24, "rev-vdW-DF2": -5.36, "r²SCAN+rVV10 with spin–orbit coupling": -5.19}, "above_the_valence_band_eV": {"HSE06": 0.08, "screened hybrid": 0.42, "r²SCAN+rVV10": 0.02, "rev-vdW-DF2": -0.13, "r²SCAN+rVV10 with spin–orbit coupling": -0.16}, "below_the_conduction_band_eV": {"HSE06": 2.07, "screened hybrid": 2.24, "r²SCAN+rVV10": 1.74, "rev-vdW-DF2": 1.67, "r²SCAN+rVV10 with spin–orbit coupling": 1.58}, "notes_on_the_results": {"caution": ["At the charge 0 the same atoms were 2.4 eV lower as another defect, in HSE06, which isn't counted."]}}, {"transition": "(0/-1)", "caution": "Some of these results are doubtful; see the notes after them.", "from_the_vacuum_eV": {"HSE06": -3.25, "screened hybrid": -3.41, "r²SCAN+rVV10": -3.34}, "above_the_valence_band_eV": {"HSE06": 2.15, "screened hybrid": 2.29, "r²SCAN+rVV10": 1.93}, "below_the_conduction_band_eV": {"HSE06": 0.0, "screened hybrid": 0.38, "r²SCAN+rVV10": -0.16}, "notes_on_the_results": {"caution": ["At the charge -1, r²SCAN+rVV10 has another shape or spin than HSE06, and rev-vdW-DF2 starts from that. At the charge 0 the same atoms were 2.4 eV lower as another defect, in HSE06, which isn't counted. At the charge -1 the same atoms were 0.9 eV lower as another defect, in r²SCAN+rVV10's rough search, which isn't counted."]}}, {"transition": "(-1/-2)", "caution": "Some of these results are doubtful; see the notes after them.", "from_the_vacuum_eV": {"HSE06": -2.96, "screened hybrid": -3.02, "r²SCAN+rVV10": -3.06}, "above_the_valence_band_eV": {"HSE06": 2.44, "screened hybrid": 2.68, "r²SCAN+rVV10": 2.2}, "below_the_conduction_band_eV": {"HSE06": -0.29, "screened hybrid": -0.01, "r²SCAN+rVV10": -0.44}, "notes_on_the_results": {"caution": ["At the charge -1, r²SCAN+rVV10 has another shape or spin than HSE06, and rev-vdW-DF2 starts from that. At the charge -1 the same atoms were 0.9 eV lower as another defect, in r²SCAN+rVV10's rough search, which isn't counted. At the charge -2 the same atoms were 2.5 eV lower as another defect, in r²SCAN+rVV10's rough search, which isn't counted."]}}], "agreement_of_the_methods": "HSE06, r²SCAN+rVV10 and rev-vdW-DF2 agree on the sign of the formation energy from the elements, and span 0.15 eV, or 3% of the largest. HSE06, screened hybrid, r²SCAN+rVV10 and rev-vdW-DF2 agree on its charge at mid-gap. From the vacuum, the 4 functionals' (+1/0) levels span 0.12 eV, or 6% of HSE06's gap. From the vacuum, the 3 functionals' (0/-1) levels span 0.16 eV, or 7% of HSE06's gap. From the vacuum, the 3 functionals' (-1/-2) levels span 0.10 eV, or 5% of HSE06's gap.", "states": [{"charge": 1, "method": "HSE06", "net_spin_μB": 1, "structure": "One W lies in the sheet's middle plane, in a hollow, with 1 Ti at 2.36 Å, 4 W at 2.43 (×2) and 3.73 (×2) Å and 6 Se at 2.50 (×4) and 2.58 (×2) Å. One Ti lies 0.66 Å sideways from a site of W, with 6 Se at 2.35 (×2) and 2.89 (×4) Å and 5 W at 2.36, 2.76 (×2) and 3.35 (×2) Å. Of the host's atoms, these have drawn together: W–W from 3.22 to 2.87 Å (×2).", "largest_moments_μB": ["Ti 0.43", "W 0.32"], "Bader_charges_e": ["W +0.84", "Ti +1.37"], "one_electron_levels_in_the_gap_eV": {"HSE06": ["1.65: up, empty, 60% on W, 35% on Se, 5% on Ti", "1.99 (×2): up, empty, 60% on W, 40% on Se", "0.94: down, empty, 48% on W, 27% on Se, 25% on Ti", "1.73: down, empty, 59% on W, 36% on Se, 5% on Ti", "2.03: down, empty, 66% on W, 33% on Se"], "r²SCAN+rVV10 with spin–orbit coupling": ["0.31: empty", "1.06: empty", "1.11: empty", "1.33 (×3): empty"]}, "charge_correction_eV": 0.77, "nearest_atoms": ["W -1.02 0.59 0.00", "Ti 1.02 -0.59 0.00", "Se 2.27 -1.31 1.85", "Se 2.27 -1.31 -1.85", "W -1.13 3.02 0.00", "W -3.18 -0.53 0.00", "Se 0.47 1.70 1.68", "Se 0.47 1.70 -1.68", "Se -1.24 -1.25 1.68", "Se -1.24 -1.25 -1.68", "Se -2.76 1.59 1.62", "Se -2.76 1.59 -1.62", "W 2.13 -3.12 0.00", "W 3.77 -0.28 0.00", "W 2.14 2.57 0.00", "W -1.16 -3.14 0.00", "Se 0.47 -4.01 -1.68", "Se 0.48 -4.01 1.68", "Se 3.71 1.60 1.68", "Se 3.71 1.60 -1.68"], "next_states_found": [{"higher_by_eV": {"HSE06": 0.23}, "net_spin_μB": 1, "structure": "One Ti lies in the sheet's middle plane, in a hollow, with 6 W at 2.34 (×2), 2.36 and 3.79 (×3) Å and 6 Se at 2.51 Å. Of the host's atoms, these have drawn together: W–W from 3.22 to 2.83 Å (×2)."}]}, {"charge": 0, "method": "HSE06", "net_spin_μB": 0, "structure": "One Ti lies in the sheet's middle plane, in a hollow, with 6 W at 2.34 (×3) and 3.78 (×3) Å and 6 Se at 2.51 Å.", "Bader_charges_e": ["Ti +1.23"], "one_electron_levels_in_the_gap_eV": {"HSE06": ["2.00: empty, 54% on W, 37% on Se, 9% on Ti"], "r²SCAN+rVV10 with spin–orbit coupling": ["1.32 (×2): empty"]}, "nearest_atoms": ["Ti 0.00 0.00 0.00", "W 2.03 -1.17 0.00", "W -2.03 -1.17 0.00", "W 0.00 2.34 0.00", "Se 0.00 -1.89 1.64", "Se 1.64 0.95 1.64", "Se 1.64 0.95 -1.64", "Se 0.00 -1.89 -1.64", "Se -1.64 0.95 1.64", "Se -1.64 0.95 -1.64", "W 0.00 -3.78 0.00", "W 3.28 1.89 0.00", "W -3.28 1.89 0.00"], "next_states_found": [{"higher_by_eV": {"HSE06": 0.15}, "net_spin_μB": 0, "structure": "One W lies in the sheet's middle plane, in a hollow, with 1 Ti at 2.35 Å, 5 W at 2.42 (×2), 3.76 (×2) and 3.87 Å and 6 Se at 2.51 (×4) and 2.56 (×2) Å. One Ti lies 0.60 Å sideways from a site of W, with 5 W at 2.35, 2.82 (×2) and 3.34 (×2) Å and 6 Se at 2.37 (×2) and 2.83 (×4) Å. Of the host's atoms, these have drawn together: W–W from 3.22 to 2.86 Å (×2)."}, {"higher_by_eV": {"HSE06": 0.69}, "net_spin_μB": 2, "structure": "One Ti lies 1.40 Å from the sheet's middle plane, in line with a site of W along the normal, with 3 Se at 2.36 Å and 7 W at 2.36 and 3.47 (×6) Å. Of the host's atoms, these have drawn apart: Se–W from 2.51 to 3.79 Å (×3)."}]}, {"charge": -1, "method": "HSE06", "net_spin_μB": 1, "structure": "One Ti lies 1.35 Å from the sheet's middle plane, in line with a site of W along the normal, with 7 W at 2.31, 3.31 (×2), 3.49 (×2) and 3.59 (×2) Å and 3 Se at 2.36 (×2) and 2.40 Å. Of the host's atoms, these have drawn apart: Se–W from 2.51 to 3.75 Å and Se–W from 2.51 to 3.81 Å (×2).", "largest_moments_μB": ["W 0.52", "W 0.11", "W 0.11"], "Bader_charges_e": ["Ti +1.41"], "one_electron_levels_in_the_gap_eV": {"HSE06": ["0.05: up, filled, 51% on W, 49% on Se", "0.22: up, filled, 52% on W, 42% on Se, 5% on Ti", "0.67: up, filled, 63% on W, 30% on Se, 7% on Ti", "0.73: up, filled, 66% on W, 28% on Se, 6% on Ti", "0.06: down, filled, 50% on W, 49% on Se", "0.25: down, filled, 53% on W, 42% on Se, 5% on Ti", "0.76: down, filled, 61% on W, 30% on Se, 9% on Ti", "1.67: down, empty, 59% on W, 29% on Se, 12% on Ti"]}, "charge_correction_eV": 0.79, "nearest_atoms": ["Ti 0.00 0.00 1.30", "W 0.00 0.02 -1.01", "Se 2.03 -0.92 2.09", "Se -2.03 -0.92 2.09", "Se 0.00 2.30 1.97", "W 1.74 -2.50 0.02", "W -1.74 -2.50 0.02", "Se 0.00 -3.43 1.63", "W 3.25 0.16 0.03", "W -3.25 0.16 0.03", "W -1.59 2.95 0.02", "W 1.59 2.95 0.02", "Se 3.24 2.04 1.68", "Se -3.24 2.04 1.68"], "next_states_found": [{"higher_by_eV": {"HSE06": 0.07}, "net_spin_μB": 1, "structure": "One Ti lies in the sheet's middle plane, in a hollow, with 6 W at 2.35 (×3) and 3.79 (×3) Å and 6 Se at 2.50 Å. Of the host's atoms, these have drawn together: W–W from 3.22 to 2.86 Å (×3) and W–W from 3.22 to 2.87 Å (×3)."}]}, {"charge": -2, "method": "HSE06", "net_spin_μB": 0, "structure": "One Ti lies 1.33 Å from the sheet's middle plane, in line with a site of W along the normal, with 7 W at 2.26 and 3.44 (×6) Å and 3 Se at 2.38 Å. Of the host's atoms, these have drawn apart: Se–W from 2.51 to 3.78 Å (×3).", "Bader_charges_e": ["Ti +1.36"], "one_electron_levels_in_the_gap_eV": {"HSE06": ["0.13: filled, 56% on W, 26% on Ti, 19% on Se", "0.24: filled, 51% on Se, 49% on W", "0.47: filled, 50% on W, 36% on Se, 15% on Ti", "1.07 (×2): filled, 61% on W, 30% on Se, 9% on Ti"], "r²SCAN+rVV10 with spin–orbit coupling": ["0.09 (×2): filled", "0.33 (×2): filled", "0.74 (×2): filled", "0.84 (×2): filled"]}, "charge_correction_eV": 3.17, "nearest_atoms": ["Ti 0.00 0.00 1.29", "W 0.00 0.00 -0.97", "Se 0.00 2.25 2.07", "Se 1.95 -1.13 2.07", "Se -1.95 -1.13 2.07", "W 1.53 2.81 0.02", "W -3.20 -0.08 0.02", "W -1.53 2.81 0.02", "W 3.20 -0.08 0.02", "W 1.67 -2.73 0.02", "W -1.67 -2.73 0.02", "Se 3.19 1.84 1.66", "Se -3.19 1.84 1.66", "Se 0.00 -3.69 1.66", "Se 0.00 2.17 -1.94", "Se -1.88 -1.09 -1.94"]}], "lowest_neutral_shapes_of_the_search": [{"method": "r²SCAN+rVV10, roughly, in the small cell", "above_the_lowest_eV": 0.0, "net_spin_μB": 0, "structure": "One Ti lies in the sheet's middle plane, in a hollow, with 6 W at 2.34 (×3) and 3.78 (×3) Å and 6 Se at 2.52 Å. Of the host's atoms, these have drawn together: W–W from 3.23 to 2.83 Å (×2), W–W from 3.23 to 2.84 Å (×2) and W–W from 3.23 to 2.85 Å (×2)."}, {"method": "r²SCAN+rVV10, roughly, in the small cell", "above_the_lowest_eV": 0.06, "net_spin_μB": 0, "structure": "One W lies in the sheet's middle plane, in a hollow, with 1 Ti at 2.34 Å, 5 W at 2.42 (×2), 3.75 (×2) and 3.87 Å and 6 Se at 2.51 (×4) and 2.57 (×2) Å. One Ti lies 0.60 Å sideways from a site of W, with 5 W at 2.34, 2.75, 2.81, 3.27 and 3.40 Å and 6 Se at 2.37 (×2), 2.79 (×2) and 2.88 (×2) Å. Of the host's atoms, these have drawn together: W–W from 3.23 to 2.79 Å, W–W from 3.23 to 2.82 Å and W–W from 3.23 to 2.86 Å (×2)."}, {"method": "r²SCAN+rVV10, roughly, in the small cell", "above_the_lowest_eV": 0.52, "net_spin_μB": 2, "structure": "One W lies 1.10 Å along the normal from a site of W, with 1 Ti at 2.36 Å, 3 Se at 2.36 Å and 6 W at 3.38 Å. From it, that site's other neighbours are 3 Se at 3.84 Å. One Ti lies 1.26 Å along the normal from a site of W, with 3 Se at 2.36 Å and 7 W at 2.36 and 3.44 (×6) Å."}], "the_same_neutral_atoms_as_another_defect": {"lower_by_eV": {"HSE06": 2.38, "r²SCAN+rVV10": 2.34}, "method": "HSE06", "net_spin_μB": 0, "structure": "One Se lies 2.33 Å outwards and 0.45 Å sideways from a site of Se, with 1 Ti at 2.23 Å. From it, that site's other neighbours are 3 W at 4.23 and 4.58 (×2) Å. One Ti lies 0.43 Å outwards and 0.73 Å sideways from a site of Se, with 5 Se at 2.23, 2.60 (×2) and 3.29 (×2) Å and 4 W at 2.72 (×2), 3.24 and 3.63 Å."}, "run_times": ["r²SCAN+rVV10 single point in our DFT code (48 atoms): 22 s on 4 vCPUs (AMD EPYC).", "r²SCAN+rVV10 rough relaxations of the search, up to eight in turn, in our DFT code, 19 runs (49 atoms): 93 to 2,378 s each on 4 vCPUs (AMD EPYC 9755).", "relaxations with a learned potential, and not DFT (49 atoms): 7 s on one shared H100.", "r²SCAN+rVV10 single point in our DFT code, 7 runs (108 to 109 atoms): 86 to 174 s each on 16 vCPUs (AMD EPYC 9755, Intel Xeon, Intel Xeon 6975P-C).", "r²SCAN+rVV10 relaxation in our DFT code, 18 runs (109 atoms): 134 to 595 s each on 16 vCPUs (AMD EPYC 9755).", "HSE06 single point in our DFT code (108 atoms): 206 s on 16 vCPUs (Intel Xeon).", "HSE06 relaxation in our DFT code, 16 runs (109 atoms): 13 to 42 s each on one H100.", "r²SCAN+rVV10 search for a lower electronic state in our DFT code, 8 runs (109 atoms): 436 to 1,000 s each on 16 vCPUs (AMD EPYC 9755, Intel Xeon 6975P-C).", "HSE06 search for a lower electronic state in our DFT code, 7 runs (109 atoms): 40 to 122 s each on one H100.", "screened hybrid single point in our DFT code (108 atoms): 26 s on one H100.", "screened hybrid single point with a search for a lower electronic state in our DFT code, 5 runs (109 atoms): 43 to 125 s each on one H100.", "rev-vdW-DF2 single point in our DFT code (108 atoms): 39 s on 16 vCPUs (Intel Xeon).", "rev-vdW-DF2 relaxation with a search for a lower electronic state in our DFT code, 5 runs (109 atoms): 121 to 493 s each on 16 vCPUs (AMD EPYC 9755).", "r²SCAN+rVV10 spin–orbit single point in our DFT code (108 atoms): 21 s on one H100.", "r²SCAN+rVV10 spin–orbit single point with a search for a lower electronic state in our DFT code, 5 runs (109 atoms): 20 to 45 s each on one H100."]}